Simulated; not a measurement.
{"formula": "Ru2InP", "space_group": "Pmmn", "property": "optical response and colour of a metal", "method": {"name": "r²SCAN", "program": "dft", "known_error": "In our tests on 21 metals, its reflectance near 633 nm missed the measured one by 4 percentage points in the median, but by 19 to 28 in copper, TiN and AuAl₂, and in an earlier test by 38 in VN."}, "notes": ["The spectrum is that of independent particles, without local fields or spin–orbit coupling. The free electrons' damping isn't calculated, but taken as 0.1 eV. The transitions between bands are smeared by 0.1 eV, and their lifetimes, which would smooth peaks and dips, are left out.", "A reflectance is a flat surface's at normal incidence, and the colour is that of its mirror reflection in daylight. They and ε are means over polarisations. The film is free-standing and has that mean ε, and the sunlight is AM1.5G. The sphere is far smaller than the wavelength, and a value for a range is a mean over photon energy. The dip is the lowest clear local minimum from 390 to 750 nm, and its place is only rough.", "The lowest plasmon is taken as the first energy at which ε₁ rises through zero with an ε₂ under 2, or under 5 if that zero is sharp. The strongest peak of energy loss can lie far higher. Over 8 eV ε₁ often grazes zero, so the plasmon can be many eV wide, and another zero could have counted. Its energy hasn't been tested against measurement."], "structure": {"origin_choice": 2, "cell": {"a": 3.168, "b": 5.908, "c": 6.806}, "sites": [["Ru", "4e", 0.25, 0.5016, 0.1846], ["In", "2a", 0.25, 0.25, 0.5416], ["P", "2b", 0.25, 0.75, 0.9195]], "relaxed_in": "r²SCAN", "starting_structure": "a guess, made by putting other elements into another crystal's structure, and relaxing or resizing it with learned potentials"}, "values": {"unscreened_plasma_energy_of_free_electrons_eV": 3.67, "least_unscreened_plasma_energy_over_polarisations_eV": 2.84, "polarisation_of_plasmon_and_onset": "along a", "lowest_plasmon_eV": 19.7, "interband_onset_eV": null, "reflectance_percent": {"450 nm": 46, "550 nm": 42, "633 nm": 42, "650 nm": 43}, "permittivity_at_633_nm": {"ε1": 6.2, "ε2": 13}, "dip_in_reflectance": {"wavelength_nm": 600, "reflectance_percent": 41}, "interband_ε2": {"0.5 eV": 21, "0.75 eV": 23, "1 eV": 20, "1.25 eV": 17, "1.5 eV": 18, "2 eV": 12, "3 eV": 17, "5 eV": 11}, "colour_CIELAB": {"L*": 71, "a*": 1, "b*": -4, "C*": 4}, "sunlight_absorbed_by_an_opaque_piece_percent": 52, "daylight_through_a_10_nm_film_percent": 33, "width_of_hyperbolic_range_eV": 0.0, "absorption_of_a_small_sphere_in_water_um2_per_um3": {"400 to 700 nm": 11, "700 to 1350 nm": 5.6}, "mean_interband_ε2_from_800_to_2500_nm": 20}, "ground_state": {"method": "r²SCAN", "program": "dft", "energy_above_hull_meV_per_atom": 0, "magnetic_order": "none"}, "notes_on_the_results": {"notes": ["The free electrons' plasma energy is 3.67 eV (4.3 along a, 2.8 along b and 3.7 along c). The plasmon is given for light polarised along a, where the crystal conducts best. That polarisation's ε₁ first rises through zero at 1.09 eV, but with an ε₂ of 19 that is too damped to count as a plasmon. The lowest zero that is sharp, or has little loss, is the plasmon at 19.70 eV.", "Up to 8 eV, the mean ε₂ of the transitions between bands has a local peak of 17 at 2.8 eV. For light polarised along a, the ε₂ of the transitions between bands is already over 1 at 0.3 eV, the lowest energy that is looked at, so no onset is given. A clear window, in which it stays under 1 just above the plasmon, is looked for only where the plasmon lies under 5 eV.", "At 633 nm, depending on the polarisation, it reflects 43% along a, 39% along b and 44% along c, a contrast of 6 points by the unrounded values.", "The absorption of a small sphere of it in water has no strong, clear peak between 0.5 and 5 eV, but rises to 38 μm² per μm³ by 5 eV. The sphere's plasmon needs ε₁ near −3.5 and a small ε₂.", "From 5.32 eV to 6.11 eV, ε₁ is negative for one polarisation and positive for another, and that is the widest of several such stretches. But to count as hyperbolic it has to be larger in size than ε₂ in both, and no such range is 0.05 eV wide. Within that stretch it comes nearest at 5.90 eV, where ε is 1.2 + 11i along a, 0.54 + 11i along b and −1.2 + 11i along c."]}, "run_times": {"this_property": ["r²SCAN single point with independent-particle optics (8 atoms, 480 k-points, 59 empty bands, k·p interpolation between the k-points): 30 min on 4 vCPUs (AMD EPYC)."]}}